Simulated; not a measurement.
{"series": "exchange with a surface group, as the face changes (reaction: BH₃(g) + H* → BH₂* + H₂(g); crystal: Ge; cover of the other sites: H; at a surface Ge atom)", "what_changes": "the face", "about": "These values are gathered from the members' own records, and the series may have further members that aren't given here. A pair of members is compared in the methods that have both. The methods disagree on it if two put it in opposite orders, each by more than any stated margin, and it's otherwise too close to tell if one is within that margin. Signs are counted likewise. A percentage is null where the mean size is within the margin. Agreement between methods doesn't show that they're right.", "quantities": [{"quantity": "the reaction energy, in eV", "methods_and_checks": ["Plane-wave PAW DFT on slabs in the DFT code, with no zero-point terms. A learned potential proposed the structures, r²SCAN+rVV10 converged them, and any other method is a single point on those. This sort of step hasn't been checked against measurements. Where 17 of our saddles' energies from the gas were set against experiments, mostly for small molecules on silicon and metals, r²SCAN+rVV10 was off by 0.38 eV on average (70% of their mean size), and too low in 16. On the same structures the error was 0.30 eV (55%) in rev-vdW-DF2, 0.28 eV (51%) in RPBE. RPBE has no dispersion term, so can put a state that dispersion binds, as it does a large adsorbed molecule, far too high. The methods' agreement is therefore also counted without it."], "members": [{"member": "(001)-2×1", "r²SCAN+rVV10": -0.18, "HSE06-D3(BJ)": -0.19, "rev-vdW-DF2": -0.24, "RPBE": 0.02, "ωB97M-V": 0.0}, {"member": "(110)", "r²SCAN+rVV10": -0.11, "HSE06-D3(BJ)": -0.06, "rev-vdW-DF2": -0.32, "RPBE": -0.08, "ωB97M-V": 0.29}, {"member": "(111)", "r²SCAN+rVV10": -0.06, "HSE06-D3(BJ)": -0.05, "rev-vdW-DF2": -0.11, "RPBE": 0.07}], "agreement": {"margin": 0.03, "all methods but RPBE": {"on_each_member's_sign": {"agree": 1, "disagree": 1, "too_close_to_tell": 1}, "on_each_pair's_order": {"agree": 1, "disagree": 1, "too_close_to_tell": 1}}, "all methods": {"on_each_member's_sign": {"agree": 0, "disagree": 2, "too_close_to_tell": 1}, "on_each_pair's_order": {"agree": 1, "disagree": 1, "too_close_to_tell": 1}}, "HSE06-D3(BJ) against r²SCAN+rVV10": {"on_each_member's_sign": {"agree": 3, "disagree": 0}, "on_each_pair's_order": {"agree": 2, "disagree": 0, "too_close_to_tell": 1}, "mean_difference": 0.0167, "mean_absolute_difference_as_percent_of_the_mean_size": 20.0, "mean_absolute_difference_in_changes_between_members_as_percent_of_their_mean_size": 50.0}, "rev-vdW-DF2 against r²SCAN+rVV10": {"on_each_member's_sign": {"agree": 3, "disagree": 0}, "on_each_pair's_order": {"agree": 2, "disagree": 1}, "mean_difference": -0.107, "mean_absolute_difference_as_percent_of_the_mean_size": 91.4, "mean_absolute_difference_in_changes_between_members_as_percent_of_their_mean_size": 133.3}, "ωB97M-V against r²SCAN+rVV10": {"on_each_member's_sign": {"agree": 0, "disagree": 1, "too_close_to_tell": 1}, "on_each_pair's_order": {"agree": 1, "disagree": 0}, "mean_difference": 0.29, "mean_absolute_difference_as_percent_of_the_mean_size": 200.0, "mean_absolute_difference_in_changes_between_members_as_percent_of_their_mean_size": 314.3}, "RPBE against r²SCAN+rVV10": {"on_each_member's_sign": {"agree": 1, "disagree": 1, "too_close_to_tell": 1}, "on_each_pair's_order": {"agree": 2, "disagree": 1}, "mean_difference": 0.12, "mean_absolute_difference_as_percent_of_the_mean_size": 102.9, "mean_absolute_difference_in_changes_between_members_as_percent_of_their_mean_size": 141.7}}}]}